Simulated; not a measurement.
{"formula": "Ti3WMn2", "space_group": "P4/mmm", "property": "magnetic moments under pressure", "method": {"name": "r²SCAN, from cells of slightly less and more volume with the shape and atoms relaxed, at 0 K", "program": "dft", "known_error": "In our tests of r²SCAN on three strongly magnetic metals, the net moment's fall with pressure was within 12% of the measured one in two of them, but three times too small in YFe₂, and in 29 crystals whose d ln m/d ln V was 1 or more, another meta-GGA found no magnetic order in half, and typically differed by a factor of two in the rest."}, "notes": ["r²SCAN can give V, Cr or Mn moments that are too large, or that the real metal lacks, and may then make it far too soft. In one test, on ten metals in which a third or more of the atoms were of those elements and had at least 1 μB, three bulk moduli were 24 to 43% below the measured ones, and the rest within 18%.", "The values leave out spin–orbit coupling.", "The remaining notes are on the crystal's structure and ground state.", "r²SCAN can give a metal moments that are too large, or that the real one lacks, and can choose the wrong order.", "r²SCAN's large moments on Mn made several metals' volumes over 5% too large in our tests."], "structure": {"cell": {"a": 3.197, "c": 9.078}, "sites": [["Ti", "1a", 0, 0, 0], ["Ti", "2g", 0, 0, 0.3341], ["W", "1d", 0.5, 0.5, 0.5], ["Mn", "2h", 0.5, 0.5, 0.1568]], "relaxed_in": "r²SCAN", "starting_structure": "a calculated one from the Alexandria database"}, "values": {"log_moment_slope_with_log_volume": 1.52, "hydrostatic_bulk_modulus_GPa": 105}, "ground_state": {"method": "r²SCAN", "program": "dft", "energy_above_hull_meV_per_atom": 54, "magnetic_order": "antiferromagnetic"}, "notes_on_the_results": {"notes": ["With 2% less and more volume (steps of 0.02 in ln V), and the shape and atoms relaxed, in the same magnetic order, the pressure changes by +2.19 and −2.02 GPa, which is a bulk modulus of 105 GPa. Each 1% of volume changes a by 0.38% and c by 0.24%.", "The integral of the spin density's size, which is 1.56 μB per atom, changes by −3.15% when squeezed and by +2.92% when stretched, so d ln m/d ln V is 1.52."]}, "run_times": {"this_property": ["r²SCAN relaxation in a fixed cell, 5 runs (12 atoms, 484 k-points, spin-polarised): from 13 s to 44 s (both of those: 3 steps) on 16 vCPUs, summing to 2.5 min."]}}